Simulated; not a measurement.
{"formula": "Ba4PdO6", "space_group": "R-3c", "property": "electric field gradients and quadrupole couplings", "method": {"name": "r²SCAN", "program": "dft", "known_error": "In our tests on 74 crystals, 83 quadrupole couplings of various elements lay typically 10% from the measured ones, and within 25% four times in five, though small ones can be far off."}, "notes": ["The gradients are for atoms at rest. Vzz is the tensor's principal value of largest size. A coupling is the size of eQVzz/h, for the isotope's tabulated quadrupole moment Q (Stone, IAEA, INDC(NDS)-0833, 2021). A site's number counts its element's sites in the structure's order.", "The remaining notes are on the crystal's structure and ground state.", "In our tests on compounds of Rh, Ir, Pd, Pt or Au with oxygen or a halogen, the gap in r²SCAN was typically 30 to 50% narrower than HSE06's, which may itself be too wide."], "structure": {"cell": {"a": 10.224, "c": 12.706}, "sites": [["Ba", "6a", 0, 0, 0.25], ["Ba", "18e", 0.3698, 0, 0.25], ["Pd", "6b", 0, 0, 0], ["O", "36f", 0.0216, 0.1766, 0.4058]], "relaxed_in": "r²SCAN", "starting_structure": "a calculated one from the Materials Project"}, "values": {"sites": {"Ba1": {"Vzz_1e21_V_per_m2": -41.6, "asymmetry": 0.0, "isotope": "137Ba", "quadrupole_coupling_size_MHz": 237, "highest_NQR_line_MHz": 119}, "Ba2": {"Vzz_1e21_V_per_m2": -19.6, "asymmetry": 0.24, "isotope": "137Ba", "quadrupole_coupling_size_MHz": 112, "highest_NQR_line_MHz": 56.5}, "Pd": {"Vzz_1e21_V_per_m2": null}, "O": {"Vzz_1e21_V_per_m2": 13.3, "asymmetry": 0.15, "Vzz_axis": "towards a neighbouring Pd", "isotope": "17O", "quadrupole_coupling_size_MHz": 8.26, "highest_NQR_line_MHz": 2.47}}}, "ground_state": {"method": "r²SCAN", "program": "dft", "energy_above_hull_meV_per_atom": 0, "magnetic_order": "none"}, "notes_on_the_results": {"notes": ["In 10²¹ V/m², Vzz comes out as +0.21 (asymmetry 0.00) at Pd. That isn't given as a value, since it's what is left of large parts that cancel, on which our codes have disagreed.", "Among the atoms of O, Vzz lies along 6 different directions.", "By Löwdin's projections, O's p orbital along the axis of Vzz holds 1.43 electrons, and the two across it 1.74 each on average. These counts move charge from anions to cations, so they compare only between sites with like neighbours, and to about 0.03 electron. In our tests such counts followed large changes of a gradient, but not always those of about 10%."]}, "run_times": {"this_property": ["r²SCAN single point with electric field gradients (22 atoms, 108 k-points): 14 s on 4 vCPUs (AMD EPYC).", "r²SCAN single point (22 atoms, 108 k-points): 50 s on 4 vCPUs (Intel Xeon).", "Together these used 4.3 vCPU-minutes."]}}